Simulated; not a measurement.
{"formula": "Cs3RbW2S8", "space_group": "P-3m1", "property": "electric field gradients and quadrupole couplings", "method": {"name": "r²SCAN+rVV10", "program": "dft", "known_error": "In our tests on 74 crystals, 83 quadrupole couplings of various elements lay typically 10% from the measured ones, and within 25% four times in five, though small ones can be far off."}, "notes": ["The gradients are for atoms at rest. Vzz is the tensor's principal value of largest size. A coupling is the size of eQVzz/h, for the isotope's tabulated quadrupole moment Q (Stone, IAEA, INDC(NDS)-0833, 2021). A site's number counts its element's sites in the structure's order.", "Spin–orbit coupling is left out, which can move the gradients at and beside W. In our tests it moved some heavy elements' by next to nothing, and Bi's in Bi₂Se₃ by over half.", "We haven't compared a gradient at W with measurement, so the known error doesn't cover it.", "The remaining notes are on the crystal's structure and ground state.", "The gap in r²SCAN+rVV10 is typically 20 to 30% too narrow, by our tests."], "values": {"sites": {"Cs1": {"Vzz_1e21_V_per_m2": -5.9, "asymmetry": 0.0, "isotope": "133Cs", "quadrupole_coupling_size_MHz": 0.489, "highest_NQR_line_MHz": 0.105}, "Cs2": {"Vzz_1e21_V_per_m2": -0.24, "asymmetry": 0.0, "isotope": "133Cs", "quadrupole_coupling_size_MHz": 0.02, "highest_NQR_line_MHz": 0.004}, "Rb": {"Vzz_1e21_V_per_m2": -4.18, "asymmetry": 0.0, "Vzz_axis": "along c", "isotope": "87Rb", "quadrupole_coupling_size_MHz": 13.5, "highest_NQR_line_MHz": 6.75}, "W": {"Vzz_1e21_V_per_m2": -4.57, "asymmetry": 0.0}, "S1": {"Vzz_1e21_V_per_m2": -0.58, "asymmetry": 0.0, "isotope": "33S", "quadrupole_coupling_size_MHz": 0.976, "highest_NQR_line_MHz": 0.488}, "S2": {"Vzz_1e21_V_per_m2": -1.45, "asymmetry": 0.44, "isotope": "33S", "quadrupole_coupling_size_MHz": 2.43, "highest_NQR_line_MHz": 1.25}}}, "structure": {"cell": {"a": 7.425, "c": 10.076}, "sites": [["Cs", "1a", 0, 0, 0], ["Cs", "2d", "1/3", "2/3", 0.352], ["Rb", "1b", 0, 0, 0.5], ["W", "2d", "1/3", "2/3", 0.7938], ["S", "2d", "1/3", "2/3", 1.0086], ["S", "6i", 0.1732, 0.8268, 0.7179]], "relaxed_in": "r²SCAN+rVV10", "starting_structure": "a calculated one from the Alexandria database"}, "ground_state": {"method": "r²SCAN+rVV10", "program": "dft", "energy_above_hull_meV_per_atom": 64, "magnetic_order": "none"}, "run_times": {"this_property": ["r²SCAN+rVV10 single point with electric field gradients (14 atoms, 100 k-points): 38 s on 4 vCPUs (Intel Xeon)."]}}